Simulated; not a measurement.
{"formula": "K(UO2)2(C2O4)2(OH)·2H2O", "space_group": "P2_1/m", "property": "band gap", "method": {"name": "HSE06, without phonons or spin–orbit coupling, but for the values that name the coupling", "program": "dft", "known_error": ""}, "notes": ["The change that spin–orbit coupling makes to the gap is from HSE06 made self-consistent with it.", "Coordinates of k are in the reciprocal axes of the conventional cell."], "caution": "The crystal's structure or ground state is in some doubt; see the notes after the results.", "structure": {"cell": {"a": 5.739, "b": 13.69, "c": 9.312, "beta": 98.7}, "sites": [["K", "2e", 0.1894, 0.25, 0.0772], ["U", "4f", 0.2939, 0.591, 0.2681], ["H", "2e", 0.4884, 0.25, 0.5825], ["H", "4f", 0.2211, 0.1938, 0.3944], ["H", "4f", 0.2192, 0.6952, 0.7005], ["C", "4f", 0.011, 0.5484, 0.541], ["C", "4f", 0.4546, 0.0506, 0.0168], ["O", "2e", 0.3247, 0.25, 0.4071], ["O", "2e", 0.6063, 0.25, 0.672], ["O", "2e", 0.7971, 0.25, 0.2364], ["O", "4f", 0.0299, 0.628, 0.1565], ["O", "4f", 0.0845, 0.0537, 0.3466], ["O", "4f", 0.1217, 0.6156, 0.4897], ["O", "4f", 0.3388, 0.0561, 0.1202], ["O", "4f", 0.4364, 0.056, 0.626], ["O", "4f", 0.4965, 0.6197, 0.0618]], "relaxed_in": "r²SCAN+U (U = 1 eV on uranium)", "starting_structure": "a calculated one from the Materials Project"}, "values": {"band_gap_eV": 4.33, "gap_type": "direct", "valence_top_at": "Γ", "conduction_bottom_at": "Γ", "least_direct_gap_eV": 4.33, "band_gap_with_spin_orbit_eV": 4.05, "least_direct_gap_with_spin_orbit_eV": 4.05}, "ground_state": {"method": "r²SCAN+U", "program": "dft", "energy_above_hull_meV_per_atom": 65, "band_gap_eV": 2.8, "band_gap_with_spin_orbit_eV": 2.45, "magnetic_order": "none"}, "notes_on_the_results": {"notes": ["The conduction bands are as low at the zone-boundary point k = (0.5, 0, 0), to within 0.01 eV.", "A uranyl group also absorbs light from about 2.5 eV (Skrodzki et al., 2018, Sci. Rep. 8, 11629), by an excitation within the group, which a band gap leaves out.", "The remaining notes are on the crystal's structure and ground state.", "The ground state's band edges weren't searched for again with spin–orbit coupling, so its gap with that may be too wide."]}, "run_times": {"this_property": ["HSE06 single point with band energies, 2 runs (54 atoms, 20 k-points): 6.9 min (bands at 6 k-points) and 9.4 min (bands at 7 k-points) on 32 vCPUs.", "HSE06 single point with band energies (54 atoms, 6 k-points, bands at 7 k-points): 6.3 min on 16 vCPUs (AMD EPYC).", "r²SCAN single point, 2 runs (54 atoms): 14 s (20 k-points) and 21 s (60 k-points) on 16 vCPUs (AMD EPYC).", "r²SCAN single point with band energies, 2 runs (54 atoms, 20 k-points): 21 s (bands at 29 k-points) and 37 s (bands at 73 k-points) on 16 vCPUs (AMD EPYC).", "r²SCAN+SOC single point with band energies (54 atoms, 12 k-points, with a search for the band edges over many further k-points): 43 s on 16 vCPUs (AMD EPYC).", "HSE06+SOC single point with band energies (54 atoms, 6 k-points, bands at 2 k-points): 15 min on 32 vCPUs (Intel Xeon).", "Together these used 19 vCPU-hours.", "Of these, the runs added for a hybrid functional (methods run: HSE06) used 3.7 vCPU-hours.", "Of these, the runs added for HSE06 with spin–orbit coupling (methods run: r²SCAN, HSE06, r²SCAN+SOC, HSE06+SOC) used 16 vCPU-hours.", "A calculation may also rest on runs that weren't added for it."]}}